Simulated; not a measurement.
{"formula": "YSc2Pd4In", "space_group": "R-3m", "property": "Bader charges", "method": {"name": "r²SCAN, with Bader's analysis of the density", "program": "our DFT code", "known_error": "In our tests on over 100 crystals, our DFT code's and VASP's mean charges of an element differed by 0.01 e in the median, and by about 0.3 e at most, in perchlorates, where our DFT code's match a calculation with all the electrons."}, "notes": ["Sites are numbered by element in the order of the structure's list, and are given only where an element's atoms differ by 0.05 e or more.", "A Bader charge is not an oxidation state: in a salt it's usually smaller, and in an alloy it also counts how the atoms share the space.", "Our own script averages the atoms' charges, and gives any maximum of the density on a bond between two like atoms of a non-metal or metalloid to those atoms.", "Electrons between the atoms, as in an electride, count as an atom's unless the density has a maximum there."], "values": {"mean_charges_e": {"Y": 1.68, "Sc": 1.61, "Pd": -1.29, "In": 0.27}, "charges_of_unlike_sites_e": {"Pd1": -1.19, "Pd2": -1.39}, "mean_basin_volumes_Å3": {"Y": 14.2, "Sc": 11.1, "Pd": 23.4, "In": 18.6}}, "structure": {"cell": {"a": 4.714, "c": 23.155}, "sites": [["Y", "3a", 0, 0, 0], ["Sc", "6c", 0, 0, 0.244], ["Pd", "6c", 0, 0, 0.1237], ["Pd", "6c", 0, 0, 0.3776], ["In", "3b", 0, 0, 0.5]], "relaxed_in": "r²SCAN", "starting_structure": "a calculated one from the Alexandria database"}, "ground_state": {"method": "r²SCAN", "program": "our DFT code", "energy_above_hull_meV_per_atom": 58, "magnetic_order": "none"}, "run_times": {"this_property": ["Our DFT code, r²SCAN single point with Bader charges (8 atoms, 784 k-points): 24 s on 4 vCPUs (AMD EPYC)."]}}